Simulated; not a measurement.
{"formula": "Sc8PSe3S4", "space_group": "R-3m", "property": "Bader charges", "method": {"name": "r²SCAN, with Bader's analysis of the density", "program": "our DFT code", "known_error": "In our tests on over 100 crystals, our DFT code's and VASP's mean charges of an element differed by 0.01 e in the median, and by about 0.3 e at most, in perchlorates, where our DFT code's match a calculation with all the electrons."}, "notes": ["Sites are numbered by element in the order of the structure's list, and are given only where an element's atoms differ by 0.05 e or more.", "A Bader charge is not an oxidation state: in a salt it's usually smaller, and in an alloy it also counts how the atoms share the space.", "Our own script averages the atoms' charges, and gives any maximum of the density on a bond between two like atoms of a non-metal or metalloid to those atoms.", "Electrons between the atoms, as in an electride, count as an atom's unless the density has a maximum there."], "structure": {"cell": {"a": 7.534, "c": 18.384}, "sites": [["Sc", "6c", 0, 0, 0.2407], ["Sc", "18h", 0.1571, 0.8429, 0.0867], ["P", "3a", 0, 0, 0], ["Se", "9e", 0.5, 0, 0], ["S", "3b", 0, 0, 0.5], ["S", "9d", 0.5, 0, 0.5]], "relaxed_in": "r²SCAN", "starting_structure": "a calculated one from the Alexandria database"}, "values": {"mean_charges_e": {"Sc": 1.62, "P": -1.99, "Se": -1.45, "S": -1.66}, "charges_of_unlike_sites_e": {"S1": -1.53, "S2": -1.7}, "mean_basin_volumes_Å3": {"Sc": 11.0, "P": 27.1, "Se": 28.4, "S": 25.3}}, "ground_state": {"method": "r²SCAN", "program": "our DFT code", "energy_above_hull_meV_per_atom": 32, "magnetic_order": "none"}, "run_times": {"this_property": ["Our DFT code, r²SCAN single point with Bader charges (16 atoms, 9×9×9 k-mesh): 21 s on 16 vCPUs (AMD EPYC)."]}}